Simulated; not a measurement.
{"formula": "CsNaSnBr6", "space_group": "P312", "property": "Mössbauer parameters", "of": {"nucleus": "119Sn"}, "method": {"name": "r²SCAN+rVV10", "program": "dft", "known_error": "In our tests its isomer shifts missed 27 measured ones by 0.12 mm/s on average, and its splittings were typically a quarter off, and too large for tin(II)."}, "notes": ["The parameters are for atoms at rest. Velocities are for the γ ray of 23.87 keV. The splitting has the sign of eQVzz, for the excited level's tabulated quadrupole moment Q of −132 mb (Stone, IAEA, INDC(NDS)-0833, 2021).", "The isomer shift is against CaSnO₃ or SnO₂, from the density at the nucleus by a straight line that is fitted to the measured shifts of 27 sites. How well it ranks similar crystals hasn't been tested.", "Spin–orbit coupling is left out, which can move the gradients at and beside Sn. In our tests it moved some heavy elements' by next to nothing, and Bi's in Bi₂Se₃ by over half.", "The remaining notes are on the crystal's structure and ground state.", "The gap of a halide in r²SCAN+rVV10 is typically 25 to 35% too narrow, by our tests."], "values": {"sites": {"Sn": {"isomer_shift_mm_per_s": 1.02, "quadrupole_splitting_mm_per_s": 0.04, "Vzz_1e21_V_per_m2": -0.45, "asymmetry": 0, "Vzz_axis": "along c"}}}, "structure": {"cell": {"a": 7.201, "c": 7.885}, "sites": [["Cs", "1a", 0, 0, 0], ["Na", "1d", "1/3", "2/3", 0.5], ["Sn", "1f", "2/3", "1/3", 0.5], ["Br", "6l", 0.378, 0.03, 0.694]], "relaxed_in": "r²SCAN+rVV10", "starting_structure": "a calculated one from the Alexandria database"}, "ground_state": {"method": "r²SCAN+rVV10", "program": "dft", "energy_above_hull_meV_per_atom": 78, "magnetic_order": "none"}, "notes_on_the_results": {"notes": ["By Löwdin's projections, Sn's valence shell holds 1.16 s and 1.87 p electrons, of which the p orbital along the axis of Vzz holds 0.62 electrons, and the two across it 0.63 each on average. These counts move charge from anions to cations, so they compare only between sites with like neighbours, and to about 0.03 electron. In our tests an imbalance of under 0.2 electron followed the gradient poorly. In a few test crystals an s electron was worth about +3.6 mm/s of shift, and a p electron −0.4."]}, "run_times": {"this_property": ["r²SCAN+rVV10 single point with electric field gradients (9 atoms, 5×5×5 k-mesh): 27 s on 4 vCPUs (Intel Xeon).", "r²SCAN+rVV10 single point (9 atoms, 5×5×5 k-mesh): 38 s on 4 vCPUs (Intel Xeon).", "Together these used 4.3 vCPU-minutes."]}}